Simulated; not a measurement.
{"formula": "CrCoP2", "space_group": "Pmc2_1", "property": "magnetocrystalline anisotropy and orbital moments", "method": {"name": "r²SCAN with spin–orbit coupling, in the projected form, by second variation, summed by tetrahedra, without the spins' canting", "program": "dft", "known_error": "On 20 ferromagnetic metals in our tests, given their measured structures and orders, it had the measured easy direction for 16 and the anisotropy constant within a factor of two for 10, but another order can reverse its sign. r²SCAN has no unique form for spins that can tilt. On 60 random magnets with small cells, in the DFT code but with smearing, older PAW data and coarser k-meshes, the spin–orbit part in its multicollinear form, which we trust less, differed from the projected form's by a median of 21%, and had the other sign for 6."}, "notes": ["The anisotropy is for 0 K, and includes the dipolar energy. We haven't tested the orbital moments against measurements.", "An element's sites are numbered as they come in the structure.", "The remaining notes are on the crystal's structure and ground state.", "r²SCAN puts the magnetic metals Cr, Fe and Co too low in energy beside many of their compounds, so one that has been made can seem unstable, most of all where that element is among its competing phases.", "r²SCAN can give a metal moments that are too large, or that the real one lacks, and can choose the wrong order."], "values": {"anisotropy_constant_MJ_per_m3": 0.037, "anisotropy_energy_meV_per_magnetic_atom": 0.011, "easy_axis": "a", "hard_axis": "c", "direction_is_clear_of_the_k_point_error": true, "orbital_moments_μB": {"spins along a": {"Cr": 0.012}, "spins along b": {"Cr": 0.003}}}, "structure": {"cell": {"a": 3.195, "b": 5.767, "c": 5.205}, "sites": [["Cr", "2a", 0, 0.0501, 0], ["Co", "2b", 0.5, 0.4504, 0.0031], ["P", "2a", 0, 0.3317, 0.3135], ["P", "2b", 0.5, 0.1884, 0.69]], "relaxed_in": "r²SCAN", "starting_structure": "a calculated one, made by putting other elements into a structure from the Materials Project or the Crystallography Open Database and relaxing it with the learned potential PET-OMat"}, "ground_state": {"method": "r²SCAN", "program": "dft", "energy_above_hull_meV_per_atom": 33, "magnetic_order": "antiferromagnetic"}, "notes_on_the_results": {"notes": ["In the calculated order, spins are parallel out to 2.67 Å, and opposed in all of the Cr–Cr pairs at 3.19 Å and in all at 4.16 Å. The real crystal's pattern can be another.", "Spin–orbit coupling is added to the collinear state by second variation. In r²SCAN the spin moments within atomic spheres are Cr ±1.64, P1 ±0.05 μB.", "The easiest direction is a. Spins along b cost 0.0112 meV per magnetic atom more, and along c, the hardest, 0.0520. The barrier between the first two is K = 0.0374 MJ/m³, to within about 0.0077 from the k-points and how they are summed.", "In meV per magnetic atom, the energy along b less that along a is made of +0.0325 from spin–orbit coupling in second variation with smearing, −0.0031 from removing the smearing and −0.0182 from the dipolar fields between the atoms (without a sample's shape). Half the change in each element's spin–orbit energy is Cr +0.0329, Co −0.0046, P +0.0034. That splits what two elements cause together equally between them, and would add up to the first part if second order were exact.", "Orbital moments are means over a site's atoms, projected on orthogonalised (Löwdin) atomic orbitals, in second variation, and positive where parallel to the atom's spin.", "The dipolar part is summed over the spin density of the run without spin–orbit coupling. It leaves out each atom's field on itself, taking an atom to be all the points that lie nearest to it. With touching spheres as the atoms, it would be −0.0165 meV per magnetic atom, in place of −0.0182.", "In its projected form, r²SCAN sees the spin density only along the direction that is being tested, so a tilt of the spins away from that direction has no exchange field. Symmetry lets the spins cant when they lie along some of these directions. The projected form leaves out the energy of that canting, which can exceed the whole anisotropy, and reverse its sign.", "The finest k-mesh has 1,728 points. The directions' energies are summed on it by tetrahedra, which have no smearing but converge more slowly with the k-mesh. The density, the spin and orbital moments and the elements' shares have a Gaussian smearing of 0.1 eV. The PAW data and the cutoff, of 561 eV, are the defaults of the DFT code."]}, "run_times": {"this_property": ["r²SCAN single point (16 atoms, 216 k-points, spin-polarised): 55 s on 8 vCPUs (Intel Xeon).", "NumPy and SciPy, dipolar sum over the spin density: 7 s on 8 vCPUs (Intel Xeon).", "r²SCAN single point with force-theorem magnetic anisotropy, continued from the converged state (16 atoms, 216 k-points, 1,728-point k-mesh for the non-self-consistent bands, spin-polarised): 7.7 min on 8 vCPUs (Intel Xeon).", "Together these used 70 vCPU-minutes."]}}